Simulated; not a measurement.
{"formula": "Na2CuNiF6", "space_group": "P2_1/c", "property": "electric field gradients and quadrupole couplings", "method": {"name": "r²SCAN+U (U = 3 eV on Cu and 2.4 eV on Ni)", "program": "our DFT code", "known_error": "In our tests on 74 crystals, none a known magnet or with a U, 83 quadrupole couplings lay typically 10% from the measured ones, but small ones can be far off, and in four salts with nearly degenerate d orbitals Fe's Mössbauer splittings were mostly 1.6 to 3 times too large."}, "notes": ["The gradients are for atoms at rest. Vzz is the tensor's principal value of largest size. A coupling is the size of eQVzz/h, for the isotope's tabulated quadrupole moment Q (Stone, IAEA, INDC(NDS)-0833, 2021). A site's number counts its element's sites in the structure's order.", "The gradient at Ni is less sure than the known error says. In our repeats of gradients over 0.3 × 10²¹ V/m² that passed our other checks, our DFT code's and VASP's sizes differed by over a quarter at 17 of 48 sites of Ni and 12 of 44 of Ir, against 4% of all others.", "The gradients are those of the magnetic state, whose order, uneven filling of the orbitals or slight distortion can give a site a gradient or an asymmetry that the structure's symmetry forbids. Where it makes a site's atoms differ, the largest is given. An NQR line leaves out the hyperfine field of that order, which would split it.", "The remaining notes are on the crystal's structure and ground state.", "In our tests on five chlorides and bromides, the gap in r²SCAN with a U was up to 1.5 eV too narrow. We have tested no fluoride, whose gap may be several eV too narrow.", "r²SCAN+U can choose the wrong magnetic order, or give one to a crystal that really has none.", "Where Cu is beyond divalent, the gap and the moments can be false: r²SCAN with a U gave both to LaCuO₃, whose films are paramagnetic metals (Wang et al., arXiv:2504.07369, 2025)."], "caution": "Some of these results are doubtful; see the notes after them.", "structure": {"cell": {"a": 5.244, "b": 5.446, "c": 9.496, "beta": 122.46}, "sites": [["Na", "4e", 0.2246, 0.0583, 0.7453], ["Cu", "2a", 0, 0, 0], ["Ni", "2d", 0.5, 0, 0.5], ["F", "4e", 0.1396, 0.2086, 0.4472], ["F", "4e", 0.2342, 0.6995, 0.4389], ["F", "4e", 0.3736, 0.0408, 0.2653]], "relaxed_in": "r²SCAN+U (U = 3 eV on Cu and 2.4 eV on Ni)", "starting_structure": "a calculated one from the Alexandria database"}, "values": {"sites": {"Na": {"Vzz_1e21_V_per_m2": 0.69, "asymmetry": 0.85, "isotope": "23Na", "quadrupole_coupling_size_MHz": 1.73, "highest_NQR_line_MHz": 0.963}, "Cu": {"Vzz_1e21_V_per_m2": -26.1, "asymmetry": 0.19, "Vzz_axis": "at 90° to its shortest bond (to F)", "isotope": "63Cu", "quadrupole_coupling_size_MHz": 139, "highest_NQR_line_MHz": 70.0}, "Ni": {"Vzz_1e21_V_per_m2": -4.04, "asymmetry": 0.12, "isotope": "61Ni", "quadrupole_coupling_size_MHz": 15.8, "highest_NQR_line_MHz": 7.94}, "F1": {"Vzz_1e21_V_per_m2": 10.6, "asymmetry": 0.15}, "F2": {"Vzz_1e21_V_per_m2": 10.1, "asymmetry": 0.13}, "F3": {"Vzz_1e21_V_per_m2": 7.77, "asymmetry": 0.14}}}, "ground_state": {"method": "r²SCAN+U", "program": "our DFT code", "energy_above_hull_meV_per_atom": 7, "magnetic_order": "antiferromagnetic"}, "notes_on_the_results": {"notes": ["By Löwdin's projections, Cu's d orbitals hold 9.16 electrons, and dxy + dx²−y² − (dxz + dyz)/2 − dz² is −0.78, with z along the axis of Vzz. These counts move charge from anions to cations, so they compare only between sites with like neighbours, and to about 0.03 electron. A positive imbalance makes Vzz more positive, but uneven p orbitals, which aren't counted, often outweigh it.", "Where the asymmetry is near 1, Vzz's sign and axis say little.", "The remaining notes are on the crystal's structure and ground state.", "In rougher runs, whose k-points may differ, another magnetic order lies only 1.2 meV per Cu or Ni atom above the one that is given, and has a gap in r²SCAN+U that is about 0.4 eV narrower.", "The electrons with a U may settle in several states, and this is the lowest that a search found in this cell."]}, "run_times": {"this_property": ["Our DFT code, r²SCAN+U single point with electric field gradients (20 atoms, 168 k-points, spin-polarised): 68 s on 16 vCPUs (Intel Xeon).", "Our DFT code, r²SCAN+U single point (20 atoms, 168 k-points, spin-polarised): 1.8 min on 16 vCPUs (Intel Xeon).", "Together these used 46 vCPU-minutes."]}}